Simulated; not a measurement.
{"formula": "Rb2HgNiF6", "space_group": "Fm-3m", "property": "band gap", "method": {"name": "HSE06, without phonons or spin–orbit coupling, but for the values that name the coupling", "program": "dft", "known_error": "In our tests on 44 magnetic insulators of 3d metals, HSE06 missed the measured gap, mostly an edge of absorption, by 0.7 eV on average, and was usually too wide."}, "notes": ["Whether the gap is direct is judged in the zone of the magnetic cell, which is twice as large as the crystal's primitive cell and folds its bands.", "Excitations within a partly filled d shell can absorb light far below this gap.", "That is with the moments along c, and is only an estimate, since a magnet's band edges may be other states in the two methods.", "The remaining notes are on the crystal's structure and ground state.", "r²SCAN+U can choose the wrong magnetic order, or give one to a crystal that really has none."], "values": {"band_gap_eV": 3.52, "gap_type": "direct", "least_direct_gap_eV": 3.52, "band_gap_with_spin_orbit_eV": 3.47, "sizes_of_the_largest_moments_within_atomic_spheres_μB": {"Ni": 1.75}}, "structure": {"cell": {"a": 8.587}, "sites": [["Rb", "8c", 0.25, 0.25, 0.25], ["Hg", "4a", 0, 0, 0], ["Ni", "4b", 0.5, 0.5, 0.5], ["F", "24e", 0.2663, 0, 0]], "relaxed_in": "r²SCAN+U (U = 2.4 eV on Ni)", "starting_structure": "a calculated one from the Alexandria database"}, "ground_state": {"method": "r²SCAN+U", "program": "dft", "energy_above_hull_meV_per_atom": 0, "band_gap_eV": 2.34, "band_gap_with_spin_orbit_eV": 2.29, "magnetic_order": "antiferromagnetic"}, "notes_on_the_results": {"notes": ["The gap with spin–orbit coupling is HSE06's, less the 0.05 eV that the coupling takes from the gap in r²SCAN+U on this structure."]}, "run_times": {"this_property": ["HSE06 single point with band energies (20 atoms, 32 k-points, bands at 1 k-point, spin-polarised): 37 s on 16 vCPUs (Intel Xeon)."]}}